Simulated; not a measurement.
{"material": "amorphous SiO₂/largely crystalline HfO₂ with an oxide layer of 50% Ba and 50% Tl, at 10.9×10¹⁴ cations/cm²", "family": "thinner and thicker dipole layers between amorphous silica and largely crystalline hafnia", "design": {"dopant": "Tl", "codopant": "Ba", "share": 50, "cations": 12}, "added_cations_1e14_per_cm2": {"Ba": 5.44, "Tl": 5.44}, "method": "Learned potentials made this structure. NEP89 quenched the two films, and PET-MAD relaxed them, and then, with every mass set to 25 u, melted the middle of the stack at 5000 K, held it at 3200 K for 4.5 ps, cooled it to 1400 K in 9 ps and then to 100 K, and relaxed it. r²SCAN at 500 eV (PAW, Γ point, dipole correction) then relaxed it for up to 12 steps, towards 0.12 eV/Å. Atoms tagged 0 stayed where the potentials put them, and those tagged 2 moved as one body. The undoped stacks' and crystalline oxides' values were calculated beforehand in the DFT code, with the same PAW files. A threshold shift is the vacuum step of a blank, which is the same stack with a layer of HfO₂, less this stack's. The blank's layer has as many cations as this one. What HSE06 adds to the blank is taken from a blank with eight. No cell was tested for whether bonds still join the silica to the hafnia.", "check_against_measurements": "At this dose the method failed its check. With La, Al and Y, mean shifts from the blank were 0.37 V off, where predicting no shift gives 0.29, though the three came out in the measured order. From the stack with no layer, which wasn't the check's zero, they were 0.20 V off. The measured values were interpolated or scaled from other doses, and the other elements and quantities are unchecked at this one. No measured shift was compared for Ba. No measured shift was compared for Tl.", "limits": "There is no silicon channel, gate metal or fixed charge, and the layer was put at the interface by hand. The potentials have no explicit long-range electrostatics. PET-MAD's energies favour large dipoles more than r²SCAN's do, so it probably exaggerates differences between layers. The slab's free faces can set its gap. The melt's height is fixed by an assumed volume for each oxide, which the added thickness mostly repeats.", "note": "This is one small glass. Its step scatters from glass to glass by 0.6 to 1.2 V, depending on the layer, so only the mean of many is a prediction. A state's shares are as the DFT code divides it among the atoms, and another division would give other shares.", "zero_of_the_shifts": "The blank only adds HfO₂ to HfO₂, which should shift nothing, yet its vacuum step lies 0.41 ± 0.05 V from that of the stack with no layer, for an unknown cause. So the zero of these shifts is unsure by about that much, and those from the blank were mostly more negative than the measured ones.", "threshold_shift_of_all_cells_V": {"mean": -1.543, "standard_error": 0.081, "cells": 124, "mean_from_the_stack_with_no_layer": -1.138}, "r2SCAN": {"vacuum_step_hafnia_less_silica_eV": -1.291, "slab_gap_eV": 2.879, "highest_filled_state_shares": {"O": 0.61, "Si": 0.03, "Hf": 0.01, "Tl": 0.34, "Ba": 0.02}, "lowest_empty_state_shares": {"O": 0.28, "Si": 0.01, "Hf": 0.03, "Tl": 0.59, "Ba": 0.1}, "threshold_shift_V": -1.5, "largest_force_left_eV_per_angstrom": 0.109, "dopants": {"Ba": {"effective_coordination_number": 5.35, "oxygen_bond_angstrom": 2.697, "share_of_its_oxygens_on_Si": 0.67, "share_of_its_oxygens_on_Hf": 0.37}, "Tl": {"effective_coordination_number": 3.17, "oxygen_bond_angstrom": 2.579, "share_of_its_oxygens_on_Si": 0.68, "share_of_its_oxygens_on_Hf": 0.37}}, "Si_O_Si_bridges": 40, "oxygens_on_one_Si": 15, "O_O_bonds": 0}, "structure_from_the_learned_potentials": {"cell_angstrom": [10.5, 10.5, 31.0], "elements": "O O O O O O Si O O O O Si O Si O O O O O O Si Si O O O Si O O Si Si O O Si O O O Si Si O O O Si O Si O Si O O O O O Si Si Si O O Si Si O Si O Si O Si O O O Si O O O Si O Hf Hf O O Hf O Hf Hf O O Hf O O Hf O O O O O Hf Hf Hf O O O O O O Hf O Hf O O O Hf O Hf O Hf Hf Hf O O Hf O O O O O O Hf O O O O O O O O Hf O O O Hf Hf O O Hf Hf O O Tl Ba Tl O O Ba O Ba Tl O Ba O Tl O O Tl Tl O O Ba Ba", "tags": "011100101001001010101011100101000010110010110100011001110010010011011101122211221122222221111111222122221222111221111121211112221121122121222111111111111111111111111", "positions_angstrom": [[5.513, 0.102, 5.605], [9.82, 0.926, 10.116], [10.481, 6.409, 12.092], [6.011, 6.781, 10.518], [1.048, 9.253, 6.368], [4.401, 6.578, 8.493], [4.314, 3.135, 9.567], [0.268, 1.223, 5.563], [5.408, 3.513, 17.871], [9.171, 1.807, 7.55], [7.974, 6.078, 5.435], [4.3, 3.914, 16.748], [6.774, 4.021, 6.414], [9.333, 6.546, 8.177], [4.931, 0.267, 16.249], [2.059, 8.61, 8.682], [7.966, 6.33, 12.062], [5.366, 3.629, 8.495], [9.164, 8.66, 11.562], [2.837, 3.448, 9.055], [5.163, 7.643, 9.435], [8.251, 4.642, 6.214], [4.668, 2.792, 11.025], [5.73, 5.42, 12.979], [4.952, 4.694, 15.448], [6.03, 10.327, 8.619], [4.247, 4.987, 6.451], [10.462, 0.218, 12.572], [10.263, 1.562, 8.702], [2.477, 8.504, 10.243], [8.074, 7.434, 7.622], [4.642, 2.486, 6.196], [9.298, 1.867, 5.93], [9.106, 3.44, 5.492], [9.839, 2.738, 12.102], [2.879, 0.58, 6.104], [3.56, 0.929, 15.684], [1.537, 5.986, 11.805], [4.71, 0.629, 8.078], [7.489, 8.835, 5.508], [9.542, 8.893, 14.209], [4.408, 0.924, 6.488], [2.043, 7.008, 10.668], [9.161, 9.71, 12.861], [7.22, 0.104, 7.565], [6.315, 4.832, 14.475], [5.75, 8.758, 8.382], [9.016, 5.047, 7.603], [2.831, 7.26, 6.548], [1.606, 1.956, 11.045], [2.105, 9.648, 11.25], [1.318, 0.357, 6.484], [1.547, 7.996, 7.274], [1.517, 3.282, 10.074], [2.322, 5.851, 13.153], [1.57, 4.538, 11.041], [7.268, 7.373, 6.189], [4.265, 6.544, 6.871], [3.59, 2.583, 16.094], [5.257, 3.793, 6.883], [1.049, 0.831, 8.021], [6.357, 6.704, 12.147], [5.643, 7.14, 6.229], [7.098, 10.354, 5.953], [6.292, 0.331, 10.09], [4.123, 8.5, 10.317], [0.276, 7.023, 7.557], [0.077, 1.459, 11.531], [7.304, 5.901, 15.158], [0.273, 3.093, 9.087], [8.124, 0.929, 5.291], [9.217, 7.078, 11.333], [5.512, 1.981, 21.766], [0.38, 1.865, 25.278], [0.381, 7.12, 25.276], [5.633, 3.018, 25.7], [3.461, 0.949, 14.066], [5.374, 3.256, 20.012], [9.134, 8.27, 25.701], [9.132, 9.705, 24.172], [0.488, 0.852, 21.633], [2.178, 1.795, 21.351], [2.126, 8.268, 25.702], [7.38, 7.121, 25.281], [7.38, 0.616, 23.692], [3.88, 0.616, 23.689], [2.131, 4.454, 24.179], [5.631, 8.269, 25.709], [9.131, 5.827, 25.65], [5.665, 4.594, 21.999], [7.258, 2.347, 19.981], [5.893, 8.266, 18.351], [5.798, 8.703, 20.22], [1.94, 8.661, 20.32], [7.32, 0.958, 21.559], [2.356, 6.985, 21.298], [7.384, 3.342, 23.885], [3.881, 5.867, 23.694], [0.384, 5.858, 23.697], [9.435, 2.107, 21.262], [0.382, 3.333, 23.887], [3.88, 7.118, 25.281], [5.628, 0.578, 25.646], [2.13, 9.703, 24.171], [1.942, 7.619, 18.559], [0.381, 8.582, 23.878], [2.133, 5.825, 25.651], [5.632, 4.458, 24.175], [9.072, 8.759, 18.189], [3.899, 0.712, 21.458], [7.33, 10.196, 19.972], [5.63, 9.706, 24.177], [9.134, 4.456, 24.178], [7.197, 5.941, 21.541], [9.098, 10.093, 22.006], [3.822, 9.482, 20.171], [1.524, 5.703, 18.236], [5.725, 9.967, 22.006], [2.129, 3.015, 25.707], [7.778, 0.018, 12.973], [3.881, 3.341, 23.89], [3.856, 4.576, 19.962], [2.066, 4.64, 22.129], [3.827, 5.64, 21.58], [4.331, 1.606, 19.611], [9.13, 0.575, 25.645], [3.882, 8.589, 23.892], [0.38, 0.609, 23.693], [7.39, 4.915, 19.835], [9.11, 4.984, 21.919], [7.38, 5.868, 23.697], [0.004, 7.644, 20.791], [9.136, 9.013, 20.102], [9.131, 3.017, 25.704], [5.629, 5.827, 25.649], [0.485, 10.148, 19.957], [7.381, 1.872, 25.274], [0.512, 5.837, 21.566], [7.38, 8.59, 23.89], [2.129, 0.573, 25.643], [3.88, 1.868, 25.275], [8.963, 3.554, 19.902], [2.069, 9.836, 22.077], [0.332, 4.873, 19.757], [4.214, 8.377, 16.66], [0.44, 8.852, 16.509], [0.097, 2.994, 16.287], [5.336, 7.01, 21.23], [6.004, 8.07, 12.863], [3.369, 3.569, 13.346], [0.174, 5.964, 16.967], [7.414, 2.351, 11.829], [1.861, 9.038, 13.468], [2.261, 0.298, 16.451], [4.909, 10.274, 12.165], [9.331, 6.659, 9.772], [9.51, 5.033, 14.115], [9.185, 2.94, 18.109], [3.028, 4.796, 17.268], [2.163, 1.9, 18.52], [7.117, 8.757, 14.888], [6.904, 3.392, 14.139], [7.704, 7.66, 20.655], [7.779, 6.507, 17.63], [6.908, 1.002, 17.578]]}, "structure_after_r2SCAN": {"cell_angstrom": [10.5, 10.5, 31.0], "elements": "O O O O O O Si O O O O Si O Si O O O O O O Si Si O O O Si O O Si Si O O Si O O O Si Si O O O Si O Si O Si O O O O O Si Si Si O O Si Si O Si O Si O Si O O O Si O O O Si O Hf Hf O O Hf O Hf Hf O O Hf O O Hf O O O O O Hf Hf Hf O O O O O O Hf O Hf O O O Hf O Hf O Hf Hf Hf O O Hf O O O O O O Hf O O O O O O O O Hf O O O Hf Hf O O Hf Hf O O Tl Ba Tl O O Ba O Ba Tl O Ba O Tl O O Tl Tl O O Ba Ba", "tags": "011100101001001010101011100101000010110010110100011001110010010011011101122211221122222221111111222122221222111221111121211112221121122121222111111111111111111111111", "positions_angstrom": [[5.513, 0.102, 5.605], [9.807, 0.987, 10.131], [10.413, 6.415, 12.166], [6.005, 6.774, 10.462], [1.048, 9.253, 6.368], [4.401, 6.578, 8.493], [4.3, 3.092, 9.535], [0.268, 1.223, 5.563], [5.314, 3.308, 17.626], [9.171, 1.807, 7.55], [7.974, 6.078, 5.435], [4.203, 3.732, 16.52], [6.774, 4.021, 6.414], [9.333, 6.546, 8.177], [4.662, -0.053, 15.89], [2.059, 8.61, 8.682], [7.925, 6.297, 12.009], [5.366, 3.629, 8.495], [9.102, 8.661, 11.544], [2.837, 3.448, 9.055], [5.141, 7.659, 9.427], [8.251, 4.642, 6.214], [4.651, 2.7, 10.977], [5.651, 5.325, 12.801], [4.866, 4.597, 15.283], [6.03, 10.327, 8.619], [4.247, 4.987, 6.451], [10.411, 0.252, 12.545], [10.263, 1.562, 8.702], [2.484, 8.649, 10.246], [8.074, 7.434, 7.622], [4.642, 2.486, 6.196], [9.298, 1.867, 5.93], [9.106, 3.44, 5.492], [9.764, 2.78, 12.151], [2.879, 0.58, 6.104], [3.325, 0.75, 15.464], [1.468, 6.043, 11.814], [4.71, 0.629, 8.078], [7.489, 8.835, 5.508], [9.336, 9.017, 14.179], [4.408, 0.924, 6.488], [1.969, 7.264, 10.896], [9.049, 9.78, 12.782], [7.22, 0.104, 7.565], [6.19, 4.613, 14.246], [5.75, 8.758, 8.382], [9.016, 5.047, 7.603], [2.831, 7.26, 6.548], [1.536, 2.142, 11.092], [2.171, 9.928, 11.1], [1.318, 0.357, 6.484], [1.547, 7.996, 7.274], [1.472, 3.389, 10.02], [2.241, 5.659, 13.118], [1.454, 4.781, 10.762], [7.268, 7.373, 6.189], [4.265, 6.544, 6.871], [3.557, 2.381, 15.853], [5.257, 3.793, 6.883], [1.049, 0.831, 8.021], [6.322, 6.639, 12.076], [5.643, 7.14, 6.229], [7.098, 10.354, 5.953], [6.317, 0.341, 10.075], [4.125, 8.52, 10.329], [0.276, 7.023, 7.557], [0.037, 1.539, 11.551], [7.309, 5.562, 14.902], [0.254, 3.106, 9.029], [8.124, 0.929, 5.291], [9.184, 7.069, 11.34], [5.327, 1.606, 21.471], [0.16, 1.498, 24.93], [0.161, 6.753, 24.928], [5.413, 2.652, 25.351], [3.14, 0.827, 13.848], [5.271, 2.948, 19.784], [8.914, 7.903, 25.352], [8.911, 9.338, 23.824], [0.296, 0.451, 21.273], [1.994, 1.4, 20.978], [1.905, 7.901, 25.354], [7.16, 6.755, 24.933], [7.16, 0.249, 23.343], [3.66, 0.249, 23.341], [1.911, 4.087, 23.831], [5.411, 7.902, 25.36], [8.911, 5.461, 25.301], [5.449, 4.215, 21.671], [7.102, 1.909, 19.676], [5.603, 7.647, 18.025], [5.578, 8.271, 19.826], [1.743, 8.303, 19.968], [7.083, 0.501, 21.203], [2.146, 6.608, 20.918], [7.164, 2.975, 23.536], [3.66, 5.5, 23.346], [0.164, 5.492, 23.348], [9.374, 1.775, 20.859], [0.162, 2.966, 23.539], [3.66, 6.751, 24.932], [5.408, 0.211, 25.298], [1.909, 9.336, 23.823], [1.768, 7.262, 18.22], [0.16, 8.216, 23.53], [1.913, 5.459, 25.302], [5.412, 4.092, 23.827], [8.897, 8.283, 17.85], [3.727, 0.341, 21.08], [7.088, 9.762, 19.575], [5.41, 9.34, 23.829], [8.914, 4.09, 23.83], [6.994, 5.564, 21.214], [8.866, 9.74, 21.64], [3.635, 9.115, 19.808], [1.288, 5.378, 17.871], [5.518, 9.577, 21.65], [1.908, 2.648, 25.359], [7.714, 0.146, 12.766], [3.661, 2.974, 23.542], [3.666, 4.162, 19.669], [1.838, 4.28, 21.777], [3.603, 5.282, 21.241], [4.202, 1.287, 19.281], [8.909, 0.208, 25.296], [3.661, 8.223, 23.543], [0.16, 0.242, 23.345], [7.128, 4.454, 19.557], [8.898, 4.624, 21.596], [7.159, 5.501, 23.348], [-0.194, 7.301, 20.479], [8.924, 8.623, 19.732], [8.911, 2.65, 25.356], [5.409, 5.46, 25.301], [0.27, 9.764, 19.586], [7.161, 1.505, 24.926], [0.288, 5.481, 21.217], [7.16, 8.223, 23.542], [1.909, 0.206, 25.295], [3.66, 1.501, 24.927], [8.789, 3.152, 19.526], [1.865, 9.449, 21.728], [0.053, 4.58, 19.379], [4.032, 7.929, 16.252], [0.326, 8.51, 16.257], [-0.151, 1.861, 15.765], [5.14, 6.633, 20.928], [5.969, 7.978, 12.846], [3.307, 3.406, 13.204], [0.006, 5.759, 16.579], [7.368, 2.434, 11.51], [1.818, 9.225, 13.297], [1.984, 0.232, 16.23], [5.043, 10.283, 12.24], [9.348, 6.655, 9.775], [9.678, 4.714, 14.117], [8.985, 2.576, 17.729], [2.899, 4.584, 16.996], [2.016, 1.977, 18.436], [7.065, 8.429, 14.894], [6.506, 3.103, 13.86], [7.513, 7.235, 20.269], [7.641, 6.004, 17.395], [6.601, 0.859, 17.23]]}, "run_times": ["melt and quench of 2 cells with the learned potential PET-MAD, 64 runs (165 atoms): 3,746 to 5,618 s each on 4 vCPUs (AMD EPYC).", "r²SCAN relaxation, 124 runs (165 atoms): 135 to 843 s each on 16 vCPUs (AMD EPYC, Intel Xeon).", "HSE06 single point, 4 runs (165 atoms): 507 to 550 s each on 16 vCPUs (AMD EPYC)."]}